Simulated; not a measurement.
{"material": "amorphous Sb₅₇Te₂₈Se₁₅", "nominal_atomic_percent": {"Sb": 57.0, "Se": 15.0, "Te": 28.0}, "how_its_cells_were_made": "A learned potential (a NEP) cooled 6 melts of about 100 atoms (starting temperature 1200 K) at 0.7 to 6.3 K/ps, under 0.3 GPa, and another, PET-MAD, annealed them. VASP, in r²SCAN+rVV10 without spin, then relaxed each glass's atoms and volume at 0 K. The melts were cooled under a load, which was chosen to bring six trial glasses near their measured densities. So fast a quench leaves more disorder than a real glass has, and the composition may really crystallise or unmix.", "cell": "Number 3 of 6. One cell's values scatter about the glass's.", "atoms_in_the_cell": {"Sb": 56, "Se": 15, "Te": 28}, "structure": {"method": "A learned potential's quench, last relaxed in r²SCAN+rVV10 by our DFT code.", "cubic_cell_side_angstrom": 14.825, "positions_angstrom": {"Sb": [[11.07, 7.27, 2.49], [12.57, 7.65, 12.01], [7.74, 12.18, 11.22], [4.94, 7.57, 11.98], [14.81, 11.15, 11.88], [2.89, 6.55, 13.73], [13.57, 3.4, 3.76], [4.43, 14.25, 1.69], [13.85, 9.14, 8.44], [10.97, 14.44, 1.07], [9.17, 2.43, 2.48], [13.76, 14.64, 0.44], [3.38, 13.95, 11.39], [5.03, 8.4, 7.96], [10.66, 7.48, 5.36], [0.44, 7.94, 1.17], [0.85, 11.76, 1.63], [8.01, 8.66, 4.65], [1.16, 2.67, 10.33], [2.82, 12.11, 8.54], [5.11, 0.41, 13.29], [3.24, 4.79, 5.96], [6.02, 11.07, 5.51], [13.84, 2.72, 14.66], [14.53, 5.08, 7.3], [7.71, 4.82, 3.48], [2.15, 6.29, 2.96], [9.69, 4.81, 5.6], [6.57, 2.48, 6.69], [11.6, 12.31, 8.5], [1.9, 14.61, 7.32], [0.03, 11.79, 9.06], [11.81, 10.06, 2.35], [4.49, 6.02, 1.28], [7.74, 14.81, 5.55], [2.83, 11.3, 12.77], [3.66, 3.87, 12.83], [8.22, 7.34, 2.12], [9.78, 8.73, 8.84], [13.47, 4.2, 10.65], [11.41, 13.25, 3.69], [10.91, 12.2, 13.98], [10.96, 0.48, 10.53], [9.25, 4.51, 10.09], [3.28, 10.12, 6.41], [6.65, 4.26, 11.42], [12.6, 0.32, 7.27], [2.94, 14.33, 4.25], [8.68, 8.82, 12.82], [4.64, 4.78, 8.61], [7.44, 4.98, 14.14], [14.49, 13.48, 5.82], [2.66, 9.71, 0.65], [6.75, 1.31, 10.99], [5.79, 7.0, 5.49], [8.04, 12.69, 1.76]], "Se": [[14.34, 9.4, 3.16], [1.54, 2.2, 12.87], [2.27, 13.67, 0.34], [1.18, 3.19, 6.3], [6.83, 10.27, 7.94], [2.18, 11.83, 3.93], [3.81, 9.71, 10.94], [5.48, 13.55, 6.09], [13.81, 5.47, 12.96], [9.2, 10.56, 0.75], [7.86, 7.93, 10.51], [11.89, 10.43, 6.76], [9.07, 12.14, 4.17], [6.32, 8.62, 13.93], [7.01, 0.74, 3.14]], "Te": [[13.06, 13.95, 12.56], [13.64, 6.11, 4.81], [8.5, 2.42, 14.56], [9.06, 1.98, 8.74], [11.23, 10.46, 10.76], [4.61, 1.9, 8.77], [8.91, 13.06, 8.32], [0.94, 3.45, 1.9], [11.75, 6.67, 9.39], [5.45, 11.65, 2.34], [0.97, 8.35, 6.62], [11.81, 3.9, 1.58], [2.44, 5.57, 10.14], [11.42, 2.83, 12.09], [12.46, 3.19, 7.72], [10.96, 0.97, 4.95], [6.22, 12.63, 13.69], [5.61, 13.38, 9.77], [0.38, 8.41, 11.23], [0.06, 0.09, 9.55], [4.47, 3.24, 0.68], [8.2, 5.95, 7.73], [3.96, 8.46, 3.73], [8.97, 14.48, 12.39], [9.92, 6.35, 13.66], [0.25, 0.31, 3.58], [12.88, 10.18, 14.56], [4.6, 2.72, 4.63]]}}, "density": {"method": "The volume that VASP's r²SCAN+rVV10 gave after the learned potential's quench.", "known_error": "It was about 4% under the measured density in 32 chalcogenide glasses and films.", "g_per_cm3": 5.9}, "thermal_conductivity": {"method": "Calculated by the harmonic theory of Allen and Feldman, in r²SCAN+rVV10 without spin, by our plane-wave PAW DFT code. That relaxed the cell's atoms again at its volume, to 0.003 eV/Å, and found its force constants by perturbation theory, at 300 eV and Γ. They were interpolated to 4×4×4 wavevectors. The long-ranged forces of the Born charges are left out in this cell, where the filled and empty levels at that k-point, which may be a defect's, lie within 0.5 eV, and the levels there are smeared by 0.05 eV. A mode's diffusivity sums its couplings to the others by the heat flux, and we gave that sum's delta function a Gaussian's standard deviation of 0.28 meV, which is four spacings of the lower half of the modes. The modes have Bose–Einstein statistics, and the structure is frozen at every temperature. Anharmonicity, the long free paths of sound waves, any electrons' heat and a film's interfaces are left out.", "known_error": "It usually reads low, and it failed its check on changes. For about 35 chalcogenide glasses and films at room temperature, it gave a median of about 0.75 of the measured value, and 0.6 to 1.15 for eight in ten. Most bulk selenides read about 0.7, as did Ge₂Sb₂Te₅, the best-measured film, while one laboratory's films and two Te-rich glasses mostly read high. It followed the changes among bulk Ge–Ga–Se glasses, but among like tellurides it did worse than assuming none. Other temperatures are unchecked, and many such glasses soften or crystallise below 600 K.", "cautions": ["Some of these results are doubtful; see the notes after them."], "at_300_k_w_per_m_k": 0.172, "along_x_y_and_z_at_300_k_w_per_m_k": [0.191, 0.169, 0.155], "by_temperature_w_per_m_k": {"100 K": 0.16, "150 K": 0.167, "200 K": 0.17, "250 K": 0.171, "300 K": 0.172, "400 K": 0.172, "500 K": 0.173, "600 K": 0.173}, "notes_on_the_results": {"cautions": ["In this cell, some interpolated modes away from Γ are imaginary, and are left out."]}}, "notes_on_the_results": {"remarks": ["4 of the 6 melts showed Bragg peaks at first, and ended amorphous only when cooled again, faster."]}, "run_times": ["r²SCAN+rVV10 relaxation, perturbation theory and Allen–Feldman sums in our DFT code (99 atoms): 3,235 s on 16 vCPUs (AMD EPYC)."]}